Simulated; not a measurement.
{"formula": "Zr2FeSb", "space_group": "P2_1/m", "property": "relaxed structure and formation energy", "method": {"name": "r²SCAN", "program": "dft", "known_error": "On magnetic metals in our tests, it missed measured formation enthalpies by 0.08 eV per atom and volumes by 2% on average. Its competing phases and elements may have used any of our builds. Put on one zero, their energies agreed within 0.13 meV per atom in nine of ten, but about one magnetic run in fifty ended in another state."}, "notes": ["A learned potential took the relaxation's first steps, and DFT finished it. No distortion of lower symmetry was looked for, except any that an order of spins or orbitals brings, so the crystal may be unstable against one.", "The values with spin–orbit coupling rest on a further run, with no atom moved and the spins started along c. All the others leave it out.", "The hull is built from a list of measured and predicted phases of these elements, in the same method. Most of those were relaxed by a learned potential and then loosely by DFT, which in a few left the potential's cell as it was.", "In our tests the cohesive energies of 22 transition metals missed by 0.4 eV per atom on average, and a compound carries its elements' errors in proportion.", "The states at the Fermi level are averaged over about 0.1 eV.", "A label such as Zr1 counts that element's sites, in the structure's order.", "The formation energy is relative to ω-Zr (lower in r²SCAN than its usual form), ferromagnetic bcc Fe and rhombohedral Sb.", "Our list of phases has no other structure of this formula, so none was compared.", "r²SCAN puts the magnetic metals Cr, Fe and Co too low in energy beside many of their compounds, so one that has been made can seem unstable, most of all where that element is among its competing phases. In our tests, the formation energies of CoSb, Co₂P, Zr₂Co, HfCo₂, FeGe, FeSi and Cr₃Si lay about 0.1 to 0.2 eV per atom above measured ones, but those of Pt's alloys with Cr or Fe (CrPt₃, FePt, FePt₃ and Fe₃Pt) lay about as far below.", "r²SCAN can give a metal moments that are too large, or that the real one lacks, and can choose the wrong order."], "values": {"formation_energy_eV_per_atom": -0.447, "energy_above_hull_meV_per_atom": 139, "cohesive_energy_eV_per_atom": 5.09, "band_gap_eV": 0.0, "states_at_fermi_level_per_eV_per_atom": 0.65, "unenhanced_sommerfeld_coefficient_mJ_per_K2_per_mol_of_atoms": 1.54, "density_g_per_cm3": 7.35, "volume_Å3_per_atom": 20.35, "magnetic_order": "antiferromagnetic", "kind_of_order_is_decided_in_this_method": true, "net_moment_μB_per_formula_unit": 0.0, "formation_energy_with_spin_orbit_eV_per_atom": -0.448, "band_gap_with_spin_orbit_eV": 0.0, "states_at_fermi_level_with_spin_orbit_per_eV_per_atom": 0.65, "dimensions_of_bonding": 3, "is_polar": false, "nearest_neighbours_Å": {"Fe–Sb": 2.64, "Zr–Fe": 2.68}, "neighbours": {"Zr1": "3 Fe (2 at 2.68 and 1 at 3.15 Å), 4 Sb (1 at 2.97, 2 at 2.99 and 1 at 3.01 Å) and 5 Zr (4 at 3.48 and 1 at 3.62 Å)", "Zr2": "4 Fe (1 at 2.73, 2 at 2.76 and 1 at 3.43 Å), 3 Sb (2 at 2.99 and 1 at 3.04 Å) and 5 Zr (2 at 3.28, 2 at 3.48 and 1 at 3.62 Å)", "Fe": "2 Sb at 2.64 Å and 7 Zr (5 at 2.68 to 2.76 and 2 at 3.15 to 3.43 Å)", "Sb": "2 Fe at 2.64 Å (94° apart) and 7 Zr at 2.97 to 3.04 Å"}, "shortest_distances_of_other_pairs_Å": {"Fe–Fe": 3.86, "Sb–Sb": 3.86}, "lowest_mixture_of_other_formulas": [{"formula": "Zr10Sb7", "space_group": "P-31m", "share_of_atoms": 0.531, "formation_energy_eV_per_atom": -0.831, "structure_is_from": "our own calculations"}, {"formula": "ZrFe2", "space_group": "Fd-3m", "share_of_atoms": 0.375, "formation_energy_eV_per_atom": -0.199, "structure_is_from": "the Materials Project"}, {"formula": "Zr2Sb", "space_group": "I4/mmm", "share_of_atoms": 0.094, "formation_energy_eV_per_atom": -0.745, "structure_is_from": "the Materials Project"}], "energy_above_that_mixture_meV_per_atom": 139}, "structure": {"cell": {"a": 5.711, "b": 3.861, "c": 7.844, "beta": 109.74}, "sites": [["Zr", "2e", 0.179, 0.25, 0.4066], ["Zr", "2e", 0.7539, 0.25, 0.9437], ["Fe", "2e", 0.1167, 0.25, 0.79], ["Sb", "2e", 0.6201, 0.25, 0.2871]], "relaxed_in": "r²SCAN", "before_relaxation": {"source": "a calculated one from the Alexandria database", "space_group": "P2_1/m", "cell": {"a": 5.733, "b": 3.8, "c": 7.799, "beta": 108.34}, "sites": [["Zr", "2e", 0.1627, 0.25, 0.3938], ["Zr", "2e", 0.7648, 0.25, 0.9528], ["Fe", "2e", 0.1137, 0.25, 0.7893], ["Sb", "2e", 0.6167, 0.25, 0.2907]]}}, "run_times": {"relaxation_and_ground_state": ["The learned potential PET-OMat, first guess at the structure, which DFT may not use (8 atoms): 9 s on 4 vCPUs (AMD EPYC).", "r²SCAN single point, 2 runs (8 atoms): 19 s (60 k-points, spin-polarised) and 19 s (270 k-points, light settings) on 4 vCPUs (Intel Xeon).", "r²SCAN single point, 20 runs (spin-polarised): from 7 s (8 atoms, 288 k-points, light settings) to 54 s (16 atoms, 320 k-points) on 16 vCPUs, summing to 5.8 min.", "r²SCAN relaxation, 3 runs: from 17 s (8 atoms, 240 k-points, 7 steps) to 41 s (16 atoms, 120 k-points, spin-polarised, 6 steps) on 16 vCPUs (Intel Xeon), summing to 92 s.", "r²SCAN single point, 4 runs (8 atoms, spin-polarised, light settings): from 21 s to 32 s (both of those: 270 k-points) on 16 vCPUs (Intel Xeon), summing to 98 s.", "r²SCAN single point with band energies (16 atoms, 320 k-points, bands at 216 k-points, spin-polarised): 1.8 min on 16 vCPUs (Intel Xeon).", "r²SCAN single point with density of states (16 atoms, 70 k-points, 560-point k-mesh for the density of states, spin-polarised): 51 s on 16 vCPUs (Intel Xeon).", "r²SCAN+SOC single point with density of states (16 atoms, 70 k-points, 560-point k-mesh for the density of states): 3.2 min on 16 vCPUs (Intel Xeon).", "Together these used 4.0 vCPU-hours."]}}